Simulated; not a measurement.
{"formula": "Na2Al2Si3O10·2H2O", "space_group": "Fdd2", "property": "spin–orbit splittings at the band edges", "method": {"name": "r²SCAN with spin–orbit coupling", "program": "dft", "known_error": "In our tests on 11 semiconductors with no atom heavier than tellurium, r²SCAN's split-off energies were typically 5% under the measured ones (in Carrier and Wei, arXiv:cond-mat/0403409), while its gaps are usually too narrow, and its spin splittings have had only one test against measurement (Sakano et al., arXiv:1205.3005)."}, "notes": ["The bands, and so the gap, were made self-consistent with spin–orbit coupling, with no atom moved.", "The remaining notes are on the crystal's structure and ground state.", "The gap in r²SCAN is typically 20 to 30% too narrow, by our tests."], "caution": "The crystal's structure or ground state is in some doubt; see the notes after the results.", "structure": {"cell": {"a": 18.266, "b": 18.591, "c": 6.585}, "sites": [["Na", "16b", 0.0297, 0.2193, 0], ["Al", "16b", 0.0366, 0.4054, 0.2523], ["H", "16b", 0.051, 0.3562, 0.8309], ["H", "16b", 0.1026, 0.3118, 0.6875], ["Si", "8a", 0, 0, 0.3672], ["Si", "16b", 0.0975, 0.0382, 0.9944], ["O", "16b", 0.0225, 0.4308, 0.0002], ["O", "16b", 0.0449, 0.0978, 0.8914], ["O", "16b", 0.0559, 0.3108, 0.7567], ["O", "16b", 0.0702, 0.0226, 0.2277], ["O", "16b", 0.0687, 0.3167, 0.2577], ["O", "16b", 0.0984, 0.4641, 0.3672]], "relaxed_in": "r²SCAN", "starting_structure": "a measured one from the Crystallography Open Database"}, "values": {"r²SCAN_gap_without_the_coupling_eV": 5.27, "r²SCAN_gap_with_the_coupling_eV": 5.27, "valence_top_at": "Γ", "conduction_bottom_at": "Γ", "valence_spin_splitting_meV": 0, "valence_spin_splitting_coefficient_α_eV_Å": "under 0.05", "conduction_spin_splitting_meV": 0, "conduction_spin_splitting_coefficient_α_eV_Å": "under 0.05"}, "ground_state": {"method": "r²SCAN", "program": "dft", "energy_above_hull_meV_per_atom": 0, "magnetic_order": "none"}, "notes_on_the_results": {"notes": ["Without the coupling, neither edge is a threefold level that lies clear of the other bands, so no split-off energy is given.", "Spins at the valence edge: the band's two branches lie within 1 meV of each other. Near Γ they have no splitting that is linear in k, or one with a coefficient under 0.05 eV Å.", "Spins at the conduction edge: the band's two branches lie within 1 meV of each other. Near Γ they have no splitting that is linear in k, or one with a coefficient under 0.05 eV Å.", "The remaining notes are on the crystal's structure and ground state.", "Learned potentials relaxed some other structures of this formula and put them higher, and DFT didn't calculate them, so one may still be lower."]}, "run_times": {"this_property": ["r²SCAN+SOC single point with band energies (46 atoms, 24 k-points, with a search for the band edges over many further k-points): 2.6 min on 16 vCPUs (AMD EPYC)."]}}